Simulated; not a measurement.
{"material": "I4₁md TaAs(101) on P-3m1 PtSe₂(0001)", "family": "joints between two conductors", "design": {"substrate": "PtSe2", "film": "TaAs", "fit": 1}, "method": "One abrupt interface between two stoichiometric slabs in vacuum, at 0 K, with the film strained to the substrate. Indices are on the axes of each space group's standard setting. Each crystal was relaxed beforehand in r²SCAN+rVV10 in VASP. The learned potential PET-MAD ranked its faces and endings, and with D3 chose the arrangement, and but for magnetic metals and some other magnets set the film's thinning and inner displacements and each slab's far face, which DFT holds as they are. r²SCAN+rVV10 in our DFT code (PAW, 480 eV, dipole correction) relaxed up to 6 Å on each side of the interface, and the same atoms of each slab alone, for up to three pairs of endings. The values are those of the pair with the highest work of separation less the cost of its two cuts, which is the potential's less what the bare slabs gain in DFT.", "check_against_measurements": {"summary": "The works were compared with published values for 30 pairs. The 6 pairs of solid elements, whose values rest on estimated surface energies, were 0.27 J/m² off (root mean square), but the 24 of a metal on a carbide, nitride or boride, mostly measured as liquid drops and then raised by 28% (the median by which the solid metals' calculated surface energies exceed their liquids' measured surface tensions), were 1.3 J/m² too high on average, and their differences hardly beat predicting none (1.15 against 1.26 J/m²). The work functions of 41 faces, nearly all of elements, were 0.31 eV off, and 0.11 eV too low on average. Works between other compounds, and the distance, are unchecked. About a fifth of the library was added after this comparison: most of its magnets, ordered alloys and semimetals, every crystal of over 24 atoms, and those with Pr, Nd or a noble gas.", "properties": {"work of separation": {"bar": "missed, with an error in a change of 1.18 J/m², against a bar of 0.45 and 1.44 for predicting no change", "least_change_taken_as_resolved": "1.45 J/m²"}, "contact potential": {"bar": "missed, with an error in a change of 0.41 eV, against a bar of 0.30 and 0.82 for predicting no change", "least_change_taken_as_resolved": "0.45 eV"}}}, "warnings": ["Nothing tests how far the two crystals would react in time, or whether this interface could be grown. Other faces, endings or oxygen contents can give very different values."], "caution": "Some of these results are doubtful; see the notes after them.", "substrate": {"formula": "PtSe2", "space_group": "P-3m1", "lattice_lengths_A": [3.73, 3.73, 5.346], "face": "(0001)", "cells_in_the_ending": 1, "outer_planes_before_relaxing": "Se, Pt at 1.3 Å, Se at 2.6 Å", "on_the_relaxed_bare_face": "each element's outermost atom lies at a depth of 0.0 Å for Se and 1.3 Å for Pt", "bare_work_function_eV": 4.95}, "film": {"formula": "TaAs", "space_group": "I4_1md", "lattice_lengths_A": [3.437, 3.437, 11.67], "face": "(101)", "cells_in_the_ending": 1, "outer_planes_before_relaxing": "As, Ta at 0.6 Å, Ta at 1.4 Å, As at 2.5 Å", "on_the_relaxed_bare_face": "each element's outermost atom lies at a depth of 0.0 Å for As and 0.7 Å for Ta", "note": "The lattice lengths are the unstrained crystal's, and the bare levels the strained film's.", "bare_work_function_eV": 4.74}, "fit": "4 cells of TaAs(101) on 7 of PtSe₂(0001), with [11-1] along [1-100], in 84.4 Å² and 127 atoms; the film is strained by +3.3% and −2.4% in the plane and +0.0% along its normal", "values": {"work_of_separation_J_per_m2": 1.06, "shortest_distance_across_A": 2.56, "contact_potential_eV": -0.21}, "standard_errors": {"contact_potential_eV": 0.17}, "definitions": {"work_of_separation_J_per_m2": "The energy to part the interface into two relaxed slabs, with the film still strained.", "shortest_distance_across_A": "The shortest distance between an atom of the substrate and one of the film.", "contact_potential_eV": "The film's work function less the substrate's, on the bare faces that join.", "standard_errors": "Rough allowances for tied endings, a field in a slab, charge in r²SCAN's bands or a semimetal's gap on the k-mesh. They aren't statistical, and leave out the method's own error."}, "search": ["the learned potential PET-MAD, with D3's dispersion, relaxed 32 placings of 2 pairs of endings, and has a work of separation of 1.11 J/m² for this one", "PtSe₂ ends, before relaxing and in one cell of its face, in Se, Pt at 1.3 Å, Se at 2.6 Å", "TaAs ends, before relaxing and in one cell of its face, in As, Ta at 0.6 Å, Ta at 1.4 Å, As at 2.5 Å"], "other_endings": ["in the same DFT with TaAs ending in As, As at 0.8 Å, Ta at 1.4 Å, Ta at 2.2 Å, which ranks 0.77 J/m² behind: contact potential +0.52 eV and work of separation 0.44 J/m², with a bare work function of 5.47 eV for TaAs and As–Se nearest across (its joined cell's furthest atom, of Pt, moved 0.17 Å)"], "bonding": "shortest distance across 2.56 Å (Ta–Se, the film's atom first); contacts within 1.17 times their covalent radii and 0.7 Å of both atoms' shortest: Ta–Se 8.3 per nm² at 2.56–2.95 Å, As–Se 1.2 per nm² at 2.66 Å", "structure": {"cell_A": [[0.0, 6.461, 0.0], [-13.056, -3.231, 0.0], [0.0, 0.0, 40.96]], "symbols": "Se Pt Se Se Pt Se Se Pt Se Se Pt Se Se Pt Se Se Pt Se Se Pt Se Se Pt Se Se Pt Se Se Pt Se Se Pt Se Se Pt Se Se Pt Se Se Pt Se Se Pt Se Se Pt Se Se Pt Se Se Pt Se Se Pt Se Se Pt Se Se Pt Se As Ta Ta As As Ta Ta As As Ta Ta As As Ta Ta As As Ta Ta As As Ta Ta As As Ta Ta As As Ta Ta As As Ta Ta As As Ta Ta As As Ta Ta As As Ta Ta As As Ta Ta As As Ta Ta As As Ta Ta As As Ta Ta As", "substrate_atoms": 63, "positions_from_the_learned_potential_A": [[-9.32, 1.08, 6.68], [-11.19, -0.0, 7.98], [-11.19, 2.15, 9.27], [-9.33, 1.08, 11.97], [-11.19, -0.0, 13.27], [-11.19, 2.15, 14.58], [-9.3, 1.1, 17.15], [-11.2, -0.02, 18.36], [-11.23, 2.13, 19.79], [-5.59, 1.08, 6.68], [-7.46, -0.0, 7.98], [-7.46, 2.15, 9.27], [-5.6, 1.08, 11.97], [-7.46, 0.0, 13.27], [-7.46, 2.15, 14.58], [-5.52, 1.22, 17.29], [-7.43, 0.07, 18.46], [-7.47, 2.12, 19.99], [-7.46, 4.31, 6.68], [-9.32, 3.23, 7.98], [-9.32, -1.08, 9.27], [-7.46, 4.31, 11.97], [-9.33, 3.23, 13.27], [-9.33, -1.08, 14.58], [-7.55, 4.37, 17.18], [-9.32, 3.21, 18.51], [-9.36, -1.06, 19.64], [-1.86, 1.08, 6.68], [-3.72, -0.0, 7.98], [-3.73, 2.15, 9.27], [-1.87, 1.08, 11.97], [-3.73, 0.0, 13.27], [-3.73, 2.15, 14.58], [-1.83, 1.05, 17.06], [-3.66, -0.01, 18.31], [-3.13, 1.21, 21.06], [-3.72, 4.31, 6.68], [-5.59, 3.23, 7.98], [-5.59, -1.08, 9.27], [-3.73, 4.31, 11.97], [-5.6, 3.23, 13.27], [-5.6, -1.08, 14.58], [-3.79, 4.1, 17.23], [-5.53, 3.24, 18.68], [-5.5, -0.9, 19.71], [-11.19, -2.15, 6.68], [-13.05, 3.23, 7.98], [-13.05, -1.08, 9.27], [-11.19, -2.15, 11.97], [0.0, 0.0, 13.27], [-13.06, -1.08, 14.58], [-11.17, -2.19, 17.11], [-13.03, 3.17, 18.34], [-13.05, -1.16, 19.64], [-13.05, 1.08, 6.68], [-1.86, 3.23, 7.98], [-1.86, 5.38, 9.27], [-13.06, 1.08, 11.97], [-1.87, 3.23, 13.27], [-1.87, 5.38, 14.58], [-12.97, 1.06, 16.98], [-1.85, 3.12, 18.36], [-1.83, 5.29, 19.59], [-7.31, 4.65, 34.28], [-6.65, 0.19, 32.98], [-5.75, 3.77, 32.3], [-7.88, 2.22, 31.82], [-7.04, -0.97, 30.83], [-6.36, 1.37, 29.82], [-5.51, 4.65, 28.94], [-7.63, 3.19, 28.45], [-6.78, 0.02, 27.6], [-6.11, 2.34, 26.53], [-5.26, -0.84, 25.66], [-7.38, 4.16, 25.2], [-6.53, 1.0, 24.33], [-5.93, 3.33, 23.24], [-8.16, 1.14, 22.35], [-7.21, -1.29, 21.99], [-10.57, -1.01, 34.28], [-9.92, 1.0, 32.98], [-9.02, -1.89, 32.3], [-11.14, 3.03, 31.82], [-10.3, -0.16, 30.83], [-9.63, 2.18, 29.82], [-8.78, -1.0, 28.94], [-10.89, -2.46, 28.45], [-10.04, 0.83, 27.6], [-9.38, 3.14, 26.53], [-8.53, -0.04, 25.69], [-10.65, -1.5, 25.18], [-9.77, 1.79, 24.32], [-9.13, 4.08, 23.27], [-11.48, 1.83, 22.36], [-10.28, -0.42, 22.04], [-0.78, 3.03, 34.28], [-0.13, 5.04, 32.98], [-12.28, -1.08, 32.3], [-1.35, 0.61, 31.82], [-0.51, 3.88, 30.83], [-12.89, 2.98, 29.82], [-12.04, -0.19, 28.94], [-1.1, 1.58, 28.45], [-0.25, 4.87, 27.6], [-12.64, -2.52, 26.51], [-11.79, 0.78, 25.67], [-0.83, 2.53, 25.15], [-0.02, 5.85, 24.26], [-12.31, -1.54, 23.2], [-1.84, 5.75, 22.31], [-0.51, 3.56, 21.97], [-4.05, 3.84, 34.28], [-3.39, -0.61, 32.98], [-2.49, 2.96, 32.3], [-4.61, 1.42, 31.82], [-3.77, 4.69, 30.83], [-3.1, 0.56, 29.82], [-2.25, 3.84, 28.94], [-4.36, 2.38, 28.45], [-3.51, -0.79, 27.6], [-2.84, 1.53, 26.51], [-1.99, 4.82, 25.67], [-4.12, 3.35, 25.15], [-3.26, 0.16, 24.31], [-2.58, 2.48, 23.22], [-5.05, 0.07, 22.41], [-3.92, 4.25, 21.92]], "relaxed_positions_A": [[-9.32, 1.08, 6.68], [-11.19, -0.0, 7.98], [-11.19, 2.15, 9.27], [-9.33, 1.08, 11.97], [-11.19, 0.0, 13.27], [-11.19, 2.15, 14.58], [-9.29, 1.1, 17.13], [-11.19, -0.0, 18.35], [-11.22, 2.16, 19.77], [-5.59, 1.08, 6.68], [-7.46, -0.0, 7.98], [-7.46, 2.15, 9.27], [-5.6, 1.08, 11.97], [-7.46, 0.0, 13.27], [-7.46, 2.15, 14.58], [-5.53, 1.2, 17.24], [-7.42, 0.06, 18.43], [-7.43, 2.09, 20.03], [-7.46, 4.31, 6.68], [-9.32, 3.23, 7.98], [-9.32, -1.08, 9.27], [-7.46, 4.31, 11.97], [-9.33, 3.23, 13.27], [-9.33, -1.08, 14.58], [-7.49, 4.32, 17.2], [-9.32, 3.21, 18.47], [-9.36, -1.06, 19.64], [-1.86, 1.08, 6.68], [-3.72, -0.0, 7.98], [-3.73, 2.15, 9.27], [-1.87, 1.08, 11.97], [-3.73, 0.0, 13.27], [-3.73, 2.15, 14.58], [-1.84, 1.06, 17.01], [-3.66, 0.01, 18.29], [-3.13, 1.23, 21.08], [-3.72, 4.31, 6.68], [-5.59, 3.23, 7.98], [-5.59, -1.08, 9.27], [-3.73, 4.31, 11.97], [-5.6, 3.23, 13.27], [-5.6, -1.08, 14.58], [-3.76, 4.18, 17.17], [-5.48, 3.25, 18.58], [-5.49, -0.92, 19.69], [-11.19, -2.15, 6.68], [-13.05, 3.23, 7.98], [-13.05, -1.08, 9.27], [-11.19, -2.15, 11.97], [0.0, 0.0, 13.27], [-13.06, -1.08, 14.58], [-11.17, -2.17, 17.07], [-13.04, 3.19, 18.3], [-13.06, -1.14, 19.63], [-13.05, 1.08, 6.68], [-1.86, 3.23, 7.98], [-1.86, 5.38, 9.27], [-13.06, 1.08, 11.97], [-1.87, 3.23, 13.27], [-1.87, 5.38, 14.58], [-12.99, 1.06, 16.99], [-1.86, 3.15, 18.31], [-1.83, 5.31, 19.58], [-7.31, 4.65, 34.3], [-6.65, 0.19, 33.0], [-5.75, 3.77, 32.32], [-7.87, 2.22, 31.84], [-7.03, -0.97, 30.85], [-6.36, 1.37, 29.84], [-5.51, 4.65, 28.96], [-7.62, 3.19, 28.47], [-6.77, 0.02, 27.62], [-6.11, 2.33, 26.54], [-5.26, -0.83, 25.69], [-7.38, 4.17, 25.2], [-6.51, 1.0, 24.34], [-5.89, 3.34, 23.28], [-8.16, 1.08, 22.41], [-7.2, -1.33, 21.96], [-10.57, -1.01, 34.3], [-9.91, 1.0, 33.0], [-9.01, -1.89, 32.32], [-11.14, 3.03, 31.84], [-10.3, -0.16, 30.85], [-9.62, 2.18, 29.84], [-8.77, -1.0, 28.96], [-10.89, -2.46, 28.47], [-10.04, 0.83, 27.62], [-9.38, 3.14, 26.53], [-8.52, -0.01, 25.7], [-10.65, -1.49, 25.19], [-9.78, 1.8, 24.31], [-9.12, 4.09, 23.29], [-11.52, 1.84, 22.38], [-10.29, -0.42, 22.05], [-0.78, 3.03, 34.3], [-0.12, 5.04, 33.0], [-12.28, -1.08, 32.32], [-1.34, 0.61, 31.84], [-0.5, 3.88, 30.85], [-12.89, 2.98, 29.84], [-12.04, -0.19, 28.96], [-1.1, 1.58, 28.47], [-0.24, 4.87, 27.62], [-12.64, -2.52, 26.52], [-11.78, 0.8, 25.68], [-0.83, 2.54, 25.15], [-0.01, 5.85, 24.28], [-12.34, -1.57, 23.21], [-1.84, 5.78, 22.35], [-0.53, 3.56, 22.0], [-4.04, 3.84, 34.3], [-3.39, -0.62, 33.0], [-2.49, 2.96, 32.32], [-4.61, 1.42, 31.84], [-3.77, 4.69, 30.85], [-3.1, 0.56, 29.84], [-2.25, 3.84, 28.96], [-4.36, 2.38, 28.47], [-3.51, -0.79, 27.62], [-2.84, 1.52, 26.53], [-1.98, 4.83, 25.68], [-4.1, 3.36, 25.18], [-3.27, 0.17, 24.32], [-2.58, 2.49, 23.24], [-5.03, 0.09, 22.42], [-3.92, 4.27, 21.92]], "largest_force_eV_per_A": 0.073}, "notes_on_the_results": {"warnings": ["PtSe₂ has few states at its Fermi level, which its faces, strain or doping can therefore move, and it's calculated without spin–orbit coupling. On this k-mesh its slab shows a gap of 0.34 eV, within which that level is unsure, and the standard errors allow half of it.", "TaAs has few states at its Fermi level, which its faces, strain or doping can therefore move, and it's calculated without spin–orbit coupling.", "The joined cell has rearranged, moving an atom of Se in PtSe₂ by 1.6 Å, and another search could end elsewhere.", "The crystals have begun to react or mix, and the values include that. These atoms have lost at least half of their shortest bonds to their own crystal, and are bonded to the other: 1 Se of PtSe₂ (from Pt to Ta).", "The calculated cell of PtSe₂ differs in shape from its measured one by over 5%, so the fit and the strains may not be the real crystal's."]}, "run_times": ["structure search with the learned potential PET-MAD and D3 (127 atoms): 306 s on 16 vCPUs (AMD EPYC).", "r²SCAN+rVV10 relaxation of a slab in our DFT code, 5 runs (63 to 127 atoms): 75 to 684 s each on 16 vCPUs (AMD EPYC, Intel Xeon).", "r²SCAN+rVV10 single point of a slab in our DFT code, 2 runs (127 atoms): 584 to 635 s each on 60 vCPUs (AMD EPYC, Intel Xeon).", "r²SCAN+rVV10 single point of a slab in our DFT code, 3 runs (63 to 64 atoms): 192 to 284 s each on 16 vCPUs (AMD EPYC)."]}